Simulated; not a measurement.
{"formula": "La3NiGa", "space_group": "C2/m", "property": "plasma frequency and Fermi velocity", "method": {"name": "r²SCAN", "program": "The DFT code and BoltzTraP2 26.3.1", "known_error": "In our tests on 28 metals, its plasma frequencies missed the measured ones by 13% in the median and were mostly too high, most of all in the magnets Fe and FeSn, at 1.7 and 2.6 times the measured."}, "notes": ["BoltzTraP2 interpolated the bands from 1865 irreducible k-points. The sums over the Fermi surface are at 300 K, without spin–orbit coupling. The plasma frequency is Drude's, unscreened. All electrons are taken to have one mean free path λ, which isn't calculated. Correlations that make electrons heavier are left out."], "values": {"plasma_frequency_eV": 2.16, "rms_fermi_velocity_1e5_m_per_s": 2.21, "resistivity_times_mean_free_path_1e-16_ohm_m2": 25.7, "lowest_plasma_frequency_eV": 1.97, "highest_plasma_frequency_eV": 2.38, "resistivity_times_mean_free_path_along_best_axis_1e-16_ohm_m2": 23.3, "resistivity_times_mean_free_path_along_worst_axis_1e-16_ohm_m2": 28.3}, "structure": {"cell": {"a": 8.996, "b": 6.893, "c": 9.389, "beta": 115.75}, "sites": [["La", "4i", 0.1109, 0, 0.3025], ["La", "4i", 0.2802, 0, 0.6725], ["La", "4i", 0.3232, 0, 0.0872], ["Ni", "4g", 0, 0.1899, 0], ["Ga", "4h", 0, 0.3174, 0.5]], "relaxed_in": "r²SCAN", "starting_structure": "a calculated one from the Alexandria database"}, "ground_state": {"method": "r²SCAN", "program": "dft", "energy_above_hull_meV_per_atom": 28, "magnetic_order": "none"}, "notes_on_the_results": {"notes": ["The plasma frequency is 2.38 eV along b, 2.12 at 19° from a and 1.97 at 19° from the normal to the ab plane, with a root mean square of 2.16. On their own k-mesh, these sums have 0.96 states per eV and atom at the Fermi level.", "The resistivity times λ is 23.3 × 10⁻¹⁶ Ω m² along b, 26.1 at 7° from [10−1] and 28.3 at 10° from [101], with a harmonic mean of 25.7."]}, "run_times": {"this_property": ["r²SCAN single point with band energies, 8 runs (10 atoms, 180 k-points): from 12 s (bands at 84 k-points) to 50 s (bands at 932 k-points) on 16 vCPUs (AMD EPYC), summing to 4.4 min.", "BoltzTraP2, band interpolation and Boltzmann transport, 4 runs (10 atoms, 6 bands): from 3 s (84 irreducible k-points) to 18 s (1,865 irreducible k-points) on 4 vCPUs (AMD EPYC), summing to 29 s.", "Together these used 72 vCPU-minutes."]}}